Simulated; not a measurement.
{"formula": "Rb3HoTm2O6", "space_group": "C2/m", "property": "relaxed structure and formation energy", "method": {"name": "r²SCAN", "program": "our DFT code", "known_error": "On compounds of trivalent lanthanides with 4f in the core in our tests, it missed measured volumes by 1.5% and five formation enthalpies by 0.1 eV per atom on average. Its competing phases and elements may have used any of our builds. Put on one zero, their energies agreed within 0.13 meV per atom in nine of ten, but about one magnetic run in fifty ended in another state."}, "notes": ["A learned potential took the relaxation's first steps, and DFT finished it. No distortion of lower symmetry was looked for, except any that an order of spins or orbitals brings, so the crystal may be unstable against one.", "The hull is built from a list of measured and predicted phases of these elements, in the same method. Most of those were relaxed by a learned potential and then loosely by DFT, which in a few left the potential's cell as it was.", "A label such as Rb1 counts that element's sites, in the structure's order.", "The formation energy is relative to bcc Rb, hcp Ho (taken without spin, though weak 5d moments would lower that metal by about 20 meV per atom in r²SCAN with 4f frozen), hcp Tm (taken without spin, though weak 5d moments would lower that metal by about 25 meV per atom in r²SCAN with 4f frozen) and O₂ molecules.", "Our list of phases has no other structure of this formula, so none was compared.", "Ho and Tm are calculated as trivalent, with their 4f electrons held in the core, so those moments and levels are left out. Their PAW files are pslibrary's, regenerated with an added f projector that was set by agreement with VASP.", "Holding 4f in the core leaves false steps in formation energy from one lanthanide to the next. In our tests against measurement, and relative to La₂O₃, the sesquioxides in plain r²SCAN are bound too weakly by 0.4 eV for each Pr, 0.25 for Nd and 0.1 for Sm, and too strongly by up to 0.1 for Tb to Er and 0.2 for Tm. Gd's and Lu's, with 4f in the valence, are 0.15 and 0.2 too weak on that scale. The steps are smaller in alloys. The energy above the hull mostly cancels these steps. A frozen 4f shell overstates the lanthanides' contraction. In our r²SCAN tests against measured cells, insulators' volumes were typically 2% too large with Pr or Nd and 1 to 2% too small with Dy to Tm, against 0.5% too large with Y, La or Lu. Tm's empty 4f level may really lie below the conduction band, and narrow the gap.", "The gap in r²SCAN is usually too narrow, unless a real 4f level lies inside it."], "structure": {"cell": {"a": 5.936, "b": 10.281, "c": 6.785, "beta": 106.95}, "sites": [["Rb", "2a", 0, 0, 0], ["Rb", "4g", 0, 0.3332, 0], ["Ho", "2d", 0, 0.5, 0.5], ["Tm", "4h", 0, 0.1667, 0.5], ["O", "4i", 0.2216, 0, 0.6736], ["O", "8j", 0.226, 0.3319, 0.6737]], "relaxed_in": "r²SCAN", "before_relaxation": {"source": "a calculated one from the Alexandria database", "space_group": "C2/m", "cell": {"a": 6.001, "b": 10.394, "c": 6.844, "beta": 106.99}, "sites": [["Rb", "2a", 0, 0, 0], ["Rb", "4g", 0, 0.3332, 0], ["Ho", "2d", 0, 0.5, 0.5], ["Tm", "4h", 0, 0.1667, 0.5], ["O", "4i", 0.2217, 0, 0.6734], ["O", "8j", 0.2259, 0.332, 0.6734]]}}, "values": {"formation_energy_eV_per_atom": -3.023, "energy_above_hull_meV_per_atom": 1, "band_gap_eV": 4.15, "gap_is_direct": false, "least_direct_gap_eV": 4.24, "density_g_per_cm3": 7.17, "volume_Å3_per_atom": 16.5, "magnetic_order_without_4f_moments": "none", "dimensions_of_bonding": 3, "is_polar": false, "nearest_neighbours_Å": {"Tm–O": 2.27, "Ho–O": 2.29, "Rb–O": 2.89}, "neighbours": {"Rb1": "6 O (2 at 2.89 and 4 at 2.90 Å)", "Rb2": "6 O (2 at 2.89, 2 at 2.90 and 2 at 2.91 Å)", "Ho": "6 O at 2.29 Å [HoO₆ octahedron, angles 82 to 98°]", "Tm": "6 O at 2.27 Å [TmO₆ octahedron, angles 82 to 97°]", "O1": "2 Tm at 2.27 Å, 1 Ho at 2.29 Å and 3 Rb (1 at 2.89 and 2 at 2.91 Å)", "O2": "2 Tm at 2.27 Å, 1 Ho at 2.29 Å and 3 Rb (1 at 2.89 and 2 at 2.90 Å)"}, "shortest_distances_of_other_pairs_Å": {"Rb–Rb": 3.43, "Tm–Tm": 3.43, "Ho–Tm": 3.43, "Rb–Tm": 3.8, "Rb–Ho": 3.8}, "lowest_mixture_of_other_formulas": [{"formula": "RbTmO2", "space_group": "R-3m", "share_of_atoms": 0.667, "formation_energy_eV_per_atom": -3.037, "structure_is_from": "the Materials Project"}, {"formula": "RbHoO2", "space_group": "R-3m", "share_of_atoms": 0.333, "formation_energy_eV_per_atom": -2.997, "structure_is_from": "the Materials Project"}], "energy_above_that_mixture_meV_per_atom": 1}, "notes_on_the_results": {"notes": ["Through its 6 O, Ho shares edges with 6 Tm. Through its 6 O, Tm shares edges with 3 Ho and 3 Tm. That count leaves out Rb.", "No moments survive from a start with parallel spins.", "The band gap is indirect, from Γ to the zone-boundary point k = (0, 1, 0). The least direct gap lies at a point near k = (0.5, 0.41, −0.5). Here k is in the reciprocal axes of the conventional cell."]}, "run_times": {"relaxation_and_ground_state": ["The learned potential PET-OMat, first guess at the structure, which DFT may not use (12 atoms): 12 s on 4 vCPUs (AMD EPYC).", "Our DFT code, r²SCAN single point, 2 runs (12 atoms): 24 s (48 k-points, spin-polarised) and 25 s (192 k-points) on 4 vCPUs (Intel Xeon).", "Our DFT code, r²SCAN relaxation (12 atoms, 48 k-points, 4 steps): 22 s on 4 vCPUs (Intel Xeon).", "Our DFT code, r²SCAN single point with band energies, 2 runs (12 atoms, 48 k-points): 5 s (bands at 106 k-points) and 7 s (bands at 118 k-points) on 16 vCPUs.", "Our DFT code, r²SCAN single point with band energies (12 atoms, 48 k-points, bands at 51 k-points): 22 s on 4 vCPUs (Intel Xeon).", "Together these used 10 vCPU-minutes."]}}